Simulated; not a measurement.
{"formula": "Sc6NpO12", "space_group": "R-3", "property": "magnetic ordering temperature, exchange couplings and magnons", "method": {"name": "r²SCAN+U (U = 1 eV on Np) fit to collinear orders' energies, with a classical Monte Carlo", "program": "The DFT code and UppASD 6.0.2", "known_error": "Our tests had too few crystals with such spins to give its error."}, "notes": ["These values belong to the calculated collinear order, which may well not be the real one, and another order would have others.", "The couplings are from the energies of collinear orders, with the relaxed crystal held. 6 runs were made, in cells of up to 38 atoms. The k-meshes have 24 to 27 points.", "The Curie–Weiss temperature is much rougher than an ordering temperature, and can have the wrong sign where couplings compete.", "With the same couplings, quantum spins S would have mean-field and Curie–Weiss temperatures (S + 1)/S times as large as these classical ones.", "With a U the couplings and magnons may still be too strong. Classical spins order too low, which can hide that in the temperature.", "The remaining notes are on the crystal's structure and ground state.", "The ground state's moments on neptunium are the spins alone, without the orbital moments that spin–orbit coupling brings. The real moments on neptunium, and their order, may be quite different, or they may vanish.", "With spin–orbit coupling a gap in r²SCAN+U is usually too narrow, so it needn't be nearer the real one than the gap without.", "r²SCAN+U can choose the wrong magnetic order, or give one to a crystal that really has none."], "caution": "The crystal's structure or ground state is in some doubt; see the notes after the results.", "structure": {"cell": {"a": 9.407, "c": 8.795}, "sites": [["Sc", "18f", 0.0286, 0.2455, 0.6362], ["Np", "3a", 0, 0, 0], ["O", "18f", 0.0211, 0.1956, 0.8778], ["O", "18f", 0.0227, 0.2137, 0.3925]], "relaxed_in": "r²SCAN+U (U = 1 eV on Np)", "starting_structure": "a calculated one from the Alexandria database"}, "values": {"curie_temperature_K": null}, "ground_state": {"method": "r²SCAN+U", "program": "dft", "energy_above_hull_meV_per_atom": 0, "magnetic_order": "ferromagnetic", "kind_of_order_is_decided_in_this_method": false}, "notes_on_the_results": {"notes": ["Because of the f moments of Np, none of the figures below is given as a value.", "They are fitted to E = −Σ J e·e over pairs of unit vectors, so a positive J favours parallel spins. There are 3 couplings, out to 8.8 Å, which take in those of longer bonds. They have as many terms as there are energies, so nothing tests the fit. The spins are Np 1.0 μB, by the orders' net moments. Spin–orbit coupling is left out, and the functional describes the f moments of Np badly, so what follows may be far from the truth.", "The chief couplings in meV, each with the first atom's number of such neighbours: Np–Np +0.03 (6 at 6.17 Å), +0.01 (6 at 7.99 Å), 0.00 (2 at 8.80 Å).", "All of one atom's couplings add up to: Np +0.25 meV.", "In the model this order is stable against every small turn, so no spiral, canting or other order lies lower.", "In a classical Monte Carlo (UppASD) it orders at 0.74 K, against 0.95 K in mean field. The Curie–Weiss temperature is +0.95 K for these classical spins.", "Magnons, by UppASD's linear spin-wave theory without anisotropy: their band is 0.78 meV wide, and the stiffness D of ħω = Dq² is 3.7 meV Å². That is an exchange stiffness A of 0.01 pJ/m.", "The remaining notes are on the crystal's structure and ground state.", "The magnetic order is undecided, since the lowest states are too close to rank with confidence.", "The gap depends on the order: in r²SCAN+U and on the same k-points, another state, with opposed spins and no net moment, has a gap that is 0.08 eV wider."]}, "run_times": {"this_property": ["r²SCAN+U single point, 6 runs (38 atoms, spin-polarised): from 11 s (3×3×3 k-mesh) to 50 s (24 k-points) on 16 vCPUs (Intel Xeon), summing to 3.5 min.", "UppASD, classical Heisenberg Monte Carlo temperature scan with the model's ground state and spin waves (1 spin and 7 couplings per cell, supercells of some thousands of spins): 25 s on 16 vCPUs (AMD EPYC).", "Together these used 62 vCPU-minutes."]}}